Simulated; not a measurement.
{"formula": "Ge2SiF8", "space_group": "C2/m", "property": "electric field gradients and quadrupole couplings", "method": {"name": "r²SCAN+rVV10", "program": "dft", "known_error": "In our tests on 74 crystals, 83 quadrupole couplings of various elements lay typically 10% from the measured ones, and within 25% four times in five, though small ones can be far off."}, "notes": ["The gradients are for atoms at rest. Vzz is the tensor's principal value of largest size. A coupling is the size of eQVzz/h, for the isotope's tabulated quadrupole moment Q (Stone, IAEA, INDC(NDS)-0833, 2021). A site's number counts its element's sites in the structure's order.", "The remaining notes are on the crystal's structure and ground state.", "The gap of a halide in r²SCAN+rVV10 is typically 25 to 35% too narrow, by our tests."], "structure": {"cell": {"a": 9.066, "b": 6.766, "c": 4.989, "beta": 105.77}, "sites": [["Ge", "4i", 0.3525, 0, 0.7327], ["Si", "2a", 0, 0, 0], ["F", "4i", 0.1136, 0, 0.7821], ["F", "4i", 0.3989, 0, 0.1208], ["F", "8j", 0.112, 0.1762, 0.1988]], "relaxed_in": "r²SCAN+rVV10", "starting_structure": "a calculated one from the Alexandria database"}, "values": {"sites": {"Ge": {"Vzz_1e21_V_per_m2": -18.9, "asymmetry": 0.09, "Vzz_axis": "towards a neighbouring F", "isotope": "73Ge", "quadrupole_coupling_size_MHz": 89.7, "highest_NQR_line_MHz": 14.9}, "Si": {"Vzz_1e21_V_per_m2": -0.58, "asymmetry": 0.15}, "F1": {"Vzz_1e21_V_per_m2": 14.1, "asymmetry": 0.02}, "F2": {"Vzz_1e21_V_per_m2": 9.99, "asymmetry": 0.53}, "F3": {"Vzz_1e21_V_per_m2": 14.0, "asymmetry": 0.17}}}, "ground_state": {"method": "r²SCAN+rVV10", "program": "dft", "energy_above_hull_meV_per_atom": 30, "magnetic_order": "none"}, "notes_on_the_results": {"notes": ["By Löwdin's projections, Ge's p orbital along the axis of Vzz holds 0.50 electrons, and the two across it 0.30 each on average. These counts move charge from anions to cations, so they compare only between sites with like neighbours, and to about 0.03 electron. In our tests an imbalance of under 0.2 electron followed the gradient poorly."]}, "run_times": {"this_property": ["r²SCAN+rVV10 single point with electric field gradients (11 atoms, 288 k-points): 9 s on 16 vCPUs (AMD EPYC).", "r²SCAN+rVV10 single point (11 atoms, 288 k-points): 7 s on 16 vCPUs (AMD EPYC).", "Together these used 4.3 vCPU-minutes."]}}